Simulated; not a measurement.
{"step": "CH3CH(CH3)NC(CH2)NCH(CH3)CH3* → CH3CH(CH3)NC(CH2)NC(CH3)CH3* + H*", "face": "η₂-CuAl(001)", "about": "Part of a network of reactions for the thermal atomic layer deposition of CuAl on itself. The slab was cut from the crystal at rev-vdW-DF2's lattice (a = 12.064, b = 4.085, c = 6.914 Å), and is 11.3 Å thick, with its lowest 70% of atoms held and Al and Cu outermost. That cell is monoclinic, with β = 124.9°. In rev-vdW-DF2 it had the lowest surface energy of 43 endings of 6 low-index faces that aren't polar, each in its smallest cell, at chemical potentials midway between those of the film's equilibria with its two neighbouring solids. In rev-vdW-DF2's tests of this slab with Cl, CO and an adatom, a finer k-mesh than the energies' moved an energy of adsorption by up to 0.02 eV (1.6%), a wider cell (where the site was the same) by 0.01 eV (1.1%), and more held layers by 0.05 eV (3.6%), where the percentages are of those energies' mean size. The film is taken to be this form of the crystal, though it may grow in another, or be amorphous.", "method": "Plane-wave PAW DFT in our DFT code. rev-vdW-DF2 made the structures and vibrations, from starts that learned potentials proposed, and r²SCAN+rVV10, optB88-vdW and RPBE are single points on those structures. optB88-vdW is close kin to rev-vdW-DF2, so their agreement shows little, and RPBE has no dispersion, so it binds large fragments too weakly. A star marks what is adsorbed. Each fragment is alone in its cell on a clean face, where a film that grows is crowded and rough. Energies are electronic, with no zero-point energy unless they say so. The slab is Al72Cu66, with its lowest 96 atoms held, in a cell of 1.48 nm² by 30 Å, with a dipole correction. Its k-mesh is 2×2 shifted for structures and 3×3 shifted for energies, which are extrapolated from a Gaussian smearing of 0.2 eV. Each energy had a search for lower electronic states. rev-vdW-DF2's also tested for a magnet, and the other methods have spin only where it found one. Wavenumbers are with the slab held still, so by the reduced mass the stretch of a bond to one of its atoms is too low, by up to about half where that atom is much the lighter. Reactants and products are each at their lowest found, and apart, from runs that aren't among those timed here. Atoms count as bonded within 1.22 times the sum of their covalent radii plus 0.1 Å, and hollows of different stacking aren't told apart.", "search": "The learned potential PET-MAD began 18 scans and 40 guesses with the bonds half made, and refined the lowest, which it also tried at 24 other places. Another learned potential climbed from 32 copies of the lowest tops. DFT tried 2 of the lowest paths, and a lower one may exist. Moves between sites and conformers are taken to be faster than the step. One calculator jumped between all these structures, which is the likely cause of any warning on its trajectory's energy.", "known_errors": ["Against 15 barriers of small molecules on Ru, Rh, Ir and NiAl, derived from measurements (three are those of functionals that match molecular beams, one of them RPBE), the mean absolute error was 0.41 eV (46% of the mean size) in rev-vdW-DF2, 0.50 (55%) in r²SCAN+rVV10, 0.35 (39%) in optB88-vdW and 0.16 (18%) in RPBE. On average rev-vdW-DF2 put the 7 from the gas 0.56 eV (77%) too low, the 5 splittings on the surface 0.29 eV (31%) too low and the 3 recombinations 0.28 eV (22%) too high. In rev-vdW-DF2, 29 differences between them of over 0.2 eV (0.87 on average) were 58% off, and 86% had the right sign. So rev-vdW-DF2 missed our pass mark (0.2 eV and 25%, with differences under 50% off and 85% right in sign). RPBE met it. Trends between faces are barely tested. No measured case had a halogen, a precursor or a large ligand, or was on Mo or a silicide.", "A random 162 steps were searched again on PET-MAD alone, about three times as hard and from another seed. In rev-vdW-DF2 its top was over 0.1 eV lower (about 14% of a typical barrier) in 24, and that much higher in 11. Only 10 of the lower ones were converged saddles that lead to the products, and those were at most 0.5 eV lower.", "As a test of the program alone, VASP made r²SCAN+rVV10 single points on the same structures for 1099 steps of smaller fragments without spin. Its barriers differed from our DFT code's by a mean 0.004 eV (0.6% of their mean size), and by at most 0.03."], "outcome": "The top is a saddle that was converged on DFT's forces, with a negative curvature along its mode. DFT relaxations from its two sides gave the structures before and after it. Those could stop at 0.05 eV/Å, so either may be a shelf and no true minimum.", "top_above_the_reactants_eV": {"rev-vdW-DF2": 1.27, "r²SCAN+rVV10": 1.44, "optB88-vdW": 1.24, "RPBE": 1.34, "range": "0.20 eV, 15% of their mean size (0.20 eV without RPBE)"}, "reaction_energy_eV": {"rev-vdW-DF2": 0.6, "r²SCAN+rVV10": 0.84, "optB88-vdW": 0.5, "RPBE": 0.68, "range": "0.34 eV, 52% of their mean size (0.34 eV without RPBE)", "signs": "agree"}, "rates": {"about": "By transition-state theory, at kT/h over the highest in free energy of the top and the two sides, with no tunnelling, diffusion or count of equivalent paths. Where two fragments meet, a constant is per site, and is to be multiplied by both coverages. The adsorbate's atoms vibrate harmonically on a rigid slab, with imaginary modes and those under 50 cm⁻¹ raised to that, which understates the entropy of what is loosely bound.", "°C": [200, 300, 400], "forward": {"rev-vdW-DF2_zero_point_change_to_the_top_eV": -0.22, "rev-vdW-DF2_prefactor_over_the_top_at_300_°C_per_s": "1.6e+13", "log10_rate_constant_per_s": {"rev-vdW-DF2": [1.9, 4.0, 5.4], "r²SCAN+rVV10": [0.2, 2.5, 4.2], "optB88-vdW": [2.3, 4.3, 5.7], "RPBE": [1.2, 3.4, 4.9], "range": [2.1, 1.8, 1.5], "range_without_RPBE": [2.1, 1.8, 1.5]}}, "backward": {"rev-vdW-DF2_zero_point_change_to_the_top_eV": -0.03, "rev-vdW-DF2_prefactor_over_the_top_at_300_°C_per_s": "2.3e+13", "log10_rate_constant_per_s": {"rev-vdW-DF2": [6.5, 7.8, 8.6], "r²SCAN+rVV10": [7.3, 8.4, 9.2], "optB88-vdW": [5.8, 7.2, 8.1], "RPBE": [6.6, 7.8, 8.7], "range": [1.5, 1.2, 1.1], "range_without_RPBE": [1.5, 1.2, 1.1]}}}, "in_rev-vdW-DF2": {"apart": {"CH3CH(CH3)NC(CH2)NCH(CH3)CH3*": "C to 1 Al; N to 1 Al and 1 Cu; N to 1 Al", "CH3CH(CH3)NC(CH2)NC(CH3)CH3*": "C to 1 Cu; N to 1 Al (×2); C to 1 Al", "H*": "H to 1 Al"}, "along_the_path": {"before": {"eV_against_the_top_on_the_structures_mesh": -1.25, "parting_C17–H18_Å": 1.11, "bonded": "C to 1 Al; N to 1 Al and 1 Cu; N to 1 Al"}, "top": {"eV_against_the_top_on_the_structures_mesh": 0.0, "parting_C17–H18_Å": 1.94, "bonded": "C to 1 Al; N to 1 Al and 1 Cu; N to 1 Al; H to 1 Al"}, "after": {"eV_against_the_top_on_the_structures_mesh": -0.27, "parting_C17–H18_Å": 3.07, "bonded": "C to 1 Al; N to 1 Al (×2); H to 1 Al"}}, "at_the_top": {"bonds_to_the_slab_Å": {"C1–Al(s)": [2.21], "N5–Al(s)": [1.97], "N5–Cu(s)": [2.33], "N16–Al(s)": [1.99], "H18–Al(s)": [1.69]}, "own_bonds_Å": {"C1–C4": 1.4, "C4–N5": 1.42, "N5–C6": 1.5, "C6–C8": 1.53, "C6–C12": 1.53, "C4–N16": 1.41, "N16–C17": 1.35, "C17–C19": 1.5, "C17–C23": 1.5}, "bader_charge_e": -1.91, "bader_charges_e": {"C1": -0.4, "C4": 0.68, "N5": -1.28, "C6": 0.32, "C8": 0.02, "C12": 0.02, "N16": -1.34, "C17": 0.5, "C19": 0.03, "C23": 0.02}, "work_function_eV": {"clean": 4.1, "with_it": 3.38}, "d_band_centre_of_the_bonded_atoms_when_clean_eV": -3.42, "largest_move_of_a_slab_atom_Å": 0.48, "wavenumbers_cm-1": "414i 60 73 91 99 116 136 159 171 180 197 217 239 259 267 287 314 347 377 390 422 462 555 571 614 654 669 712 794 799 822 874 897 912 917 921 956 969 1005 1044 1104 1105 1148 1177 1221 1297 1298 1307 1338 1342 1344 1348 1361 1381 1414 1417 1425 1427 1430 1440 1447 1451 1458 2875 2883 2932 2933 2936 2942 2993 3000 3001 3002 3008 3018 3034 3046 3133", "structure_Å": "C1 0.00 0.00 2.10; H2 0.21 -1.05 2.31; H3 -0.94 0.38 2.51; C4 1.10 0.86 1.95; N5 2.38 0.34 1.65; C6 3.28 0.21 2.84; H7 4.24 -0.16 2.41; C8 3.57 1.54 3.54; H9 2.69 1.91 4.08; H10 4.38 1.40 4.27; H11 3.88 2.31 2.81; C12 2.79 -0.85 3.82; H13 3.53 -1.00 4.62; H14 2.64 -1.82 3.31; H15 1.84 -0.56 4.30; N16 1.00 2.27 1.94; C17 0.26 3.00 2.80; H18 -1.24 3.67 1.76; C19 -0.53 2.40 3.92; H20 0.05 1.62 4.44; H21 -1.47 1.94 3.59; H22 -0.79 3.18 4.65; C23 0.73 4.41 3.04; H24 1.49 4.38 3.84; H25 1.21 4.85 2.15; H26 -0.09 5.06 3.36; Al(s) -0.72 0.00 0.02; Cu(s) 3.49 1.48 -0.05; Al(s) 2.69 -0.90 0.15; Al(s) 1.47 2.93 0.12; Al(s) -1.96 3.84 0.25"}}, "notes": ["Whatever has over nine atoms other than H is in a wider cell than the rest. Each energy is taken against its own cell's clean slab."], "run_times": ["a search for a fragment's poses with the learned potential PET-MAD (164 atoms): 1,562 s on 16 vCPUs (AMD EPYC).", "a search for a step's saddles with the learned potential PET-MAD (164 atoms): 1,943 s on 16 vCPUs (Intel Xeon).", "rev-vdW-DF2 search for a saddle and its ends in our DFT code, with the learned potential PET-MAD choosing the steps (164 atoms): 4,562 s on 16 vCPUs (Intel Xeon).", "rev-vdW-DF2 relaxation of a slab in our DFT code (138 atoms): 83 s on 16 vCPUs (AMD EPYC).", "rev-vdW-DF2 single point on a slab in our DFT code, with a search for lower electronic states, 3 runs (138 to 164 atoms): 58 to 1,723 s each on 16 vCPUs (AMD EPYC, Intel Xeon).", "r²SCAN+rVV10 single point on a slab in our DFT code, with a search for lower electronic states, 2 runs (138 to 164 atoms): 311 to 397 s each on 16 vCPUs (AMD EPYC).", "optB88-vdW single point on a slab in our DFT code, with a search for lower electronic states, 2 runs (138 to 164 atoms): 238 to 300 s each on 16 vCPUs (Intel Xeon).", "RPBE single point on a slab in our DFT code, with a search for lower electronic states, 2 runs (138 to 164 atoms): 95 to 166 s each on 16 vCPUs (AMD EPYC, Intel Xeon).", "searches for saddles and their ends with a learned potential, and not DFT (164 atoms): 27 s on one shared H100.", "rev-vdW-DF2 force constants of an adsorbate by finite differences in our DFT code, 5 runs (164 atoms): 923 to 2,938 s each on 16 vCPUs (AMD EPYC, Intel Xeon)."]}